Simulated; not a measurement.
{"formula": "LaIrAl3", "space_group": "I4mm", "property": "Mössbauer parameters", "of": {"nucleus": "193Ir"}, "method": {"name": "r²SCAN", "program": "dft", "known_error": "These runs use's own PAW data, which differ from the ground state's."}, "notes": ["Spin–orbit coupling is left out, which can move the gradients at and beside Ir. In our tests it moved some heavy elements' by next to nothing, and Bi's in Bi₂Se₃ by over half."], "structure": {"cell": {"a": 4.321, "c": 10.842}, "sites": [["La", "2a", 0, 0, 0], ["Ir", "2a", 0, 0, 0.3661], ["Al", "2a", 0, 0, 0.592], ["Al", "4b", 0, 0.5, 0.2515]], "relaxed_in": "r²SCAN", "starting_structure": "a calculated one from the Open Quantum Materials Database"}, "values": {"sites": {"Ir": {"isomer_shift_mm_per_s": 1.11, "quadrupole_splitting_mm_per_s": -0.12, "Vzz_1e21_V_per_m2": -0.78, "asymmetry": 0, "Vzz_axis": "along c (towards a neighbouring Al)"}}}, "ground_state": {"method": "r²SCAN", "program": "dft", "energy_above_hull_meV_per_atom": 94, "magnetic_order": "none"}, "notes_on_the_results": {"notes": ["The parameters are for atoms at rest. Velocities are for the γ ray of 73 keV. The splitting has the sign of eQVzz, for the ground level's tabulated quadrupole moment Q of +751 mb (Stone, IAEA, INDC(NDS)-0833, 2021).", "At Ir, a coarser mesh of k-points changes the quadrupole splitting by 0.01 mm/s.", "By Löwdin's projections in the DFT code, Ir's d orbitals hold 8.23 electrons, and dxy + dx²−y² − (dxz + dyz)/2 − dz² is +0.04, with z along the axis of Vzz. These counts move charge from anions to cations, so they compare only between sites with like neighbours, and to about 0.03 electron. A positive imbalance makes Vzz more positive, but uneven p orbitals, which aren't counted, often outweigh it.", "The isomer shift is against Ir metal, from the density at the nucleus by a straight line that is fitted to the measured shifts of 7 sites. So few sites make the known error itself unsure, and five of them are complex ions, which we calculated in salts of our own choice."]}, "run_times": {"this_property": ["r²SCAN single point with electric field gradients (5 atoms, 4,000 k-points): 61 s on 4 vCPUs (Intel Xeon).", "r²SCAN single point with electric field gradients on a coarser k-mesh as a check (5 atoms, 1,944 k-points): 14 s on 4 vCPUs (Intel Xeon).", "r²SCAN single point (5 atoms, 864 k-points): 11 s on 4 vCPUs (AMD EPYC).", "Together these used 5.7 vCPU-minutes."]}}